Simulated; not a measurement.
{"formula": "Mg3IrPd2Ga3", "space_group": "P-62m", "property": "optical response and colour of a metal", "method": {"name": "r²SCAN", "program": "dft", "known_error": "In our tests on 21 metals, its reflectance near 633 nm missed the measured one by 4 percentage points in the median, but by 19 to 28 in copper, TiN and AuAl₂, and in an earlier test by 38 in VN."}, "notes": ["The spectrum is that of independent particles, without local fields or spin–orbit coupling. The free electrons' damping isn't calculated, but taken as 0.1 eV. The transitions between bands are smeared by 0.1 eV, and their lifetimes, which would smooth peaks and dips, are left out.", "A reflectance is a flat surface's at normal incidence, and the colour is that of its mirror reflection in daylight. They and ε are means over polarisations. The film is free-standing and has that mean ε, and the sunlight is AM1.5G. The sphere is far smaller than the wavelength, and a value for a range is a mean over photon energy.", "The lowest plasmon is taken as the first energy at which ε₁ rises through zero with an ε₂ under 2, or under 5 if that zero is sharp. The strongest peak of energy loss can lie far higher. Over 8 eV ε₁ often grazes zero, so the plasmon can be many eV wide, and another zero could have counted. Its energy hasn't been tested against measurement."], "values": {"unscreened_plasma_energy_of_free_electrons_eV": 4.59, "least_unscreened_plasma_energy_over_polarisations_eV": 4.5, "polarisation_of_plasmon_and_onset": "none, as they are those of the mean ε", "lowest_plasmon_eV": 16.25, "interband_onset_eV": null, "reflectance_percent": {"450 nm": 48, "550 nm": 57, "633 nm": 70, "650 nm": 71}, "permittivity_at_633_nm": {"ε1": -12, "ε2": 14}, "interband_ε2": {"0.5 eV": 88, "0.75 eV": 41, "1 eV": 37, "1.25 eV": 27, "1.5 eV": 25, "2 eV": 12, "3 eV": 9.9, "5 eV": 6.8}, "plasmonic_quality_−ε1/ε2_at_633_nm": 0.85, "colour_CIELAB": {"L*": 82, "a*": 3, "b*": 10, "C*": 10}, "sunlight_absorbed_by_an_opaque_piece_percent": 35, "daylight_through_a_10_nm_film_percent": 32, "width_of_hyperbolic_range_eV": 0.0, "absorption_of_a_small_sphere_in_water_um2_per_um3": {"400 to 700 nm": 22, "700 to 1350 nm": 4.3}, "mean_interband_ε2_from_800_to_2500_nm": 37}, "structure": {"cell": {"a": 7.292, "c": 3.138}, "sites": [["Mg", "3f", 0.3857, 0, 0], ["Ir", "1a", 0, 0, 0], ["Pd", "2d", "1/3", "2/3", 0.5], ["Ga", "3g", 0.7192, 0, 0.5]], "relaxed_in": "r²SCAN", "starting_structure": "a calculated one from the Alexandria database"}, "ground_state": {"method": "r²SCAN", "program": "dft", "energy_above_hull_meV_per_atom": 46, "magnetic_order": "none"}, "notes_on_the_results": {"notes": ["The free electrons' plasma energy is 4.59 eV (4.6 across c and 4.5 along c). The mean ε₁ first rises through zero at 3.40 eV, but with an ε₂ of 9.1 that is too damped to count as a plasmon. The lowest zero that is sharp, or has little loss, is the plasmon at 16.25 eV.", "Up to 8 eV, the mean ε₂ of the transitions between bands has a local peak of 11 at 4.0 eV. It is already over 1 at 0.3 eV, the lowest energy that is looked at, so no onset is given. A clear window, in which it stays under 1 just above the plasmon, is looked for only where the plasmon lies under 5 eV.", "At 633 nm, by axis, ε is −15 + 11i across c and −5.1 + 19i along c. Depending on the polarisation, it reflects 76% across c and 58% along c, a contrast of 17 points by the unrounded values.", "The absorption of a small sphere of it in water has no strong, clear peak between 0.5 and 5 eV, but rises to 76 μm² per μm³ by 5 eV. The sphere's plasmon needs ε₁ near −3.5 and a small ε₂.", "From 3.23 eV to 3.84 eV, ε₁ is negative for one polarisation and positive for another, and that is the widest of several such stretches. But to count as hyperbolic it has to be larger in size than ε₂ in both, and no such range is 0.05 eV wide. Within that stretch it comes nearest at 3.48 eV, where ε is 2.0 + 9.2i across c and −3.2 + 9.5i along c."]}, "run_times": {"this_property": ["r²SCAN single point with independent-particle optics (9 atoms, 504 k-points, 122 bands, k·p interpolation between the k-points): 1.7 min on 4 vCPUs (AMD EPYC)."]}}